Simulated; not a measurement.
{"what": "The passage of one Cr atom through monolayer 1H-MoS₂ with a vacancy of one Mo and all its six S neighbours.", "series": ["Metals through monolayer 1H-MoS₂ with a vacancy of one Mo and all its six S neighbours (the metal changes)", "Cr through openings in monolayer 1H-MoS₂ (the opening changes)"], "method": "Plane-wave PAW DFT in our DFT code, with a smooth cutoff about 480 eV, Gaussian smearing of 0.01 eV, a dipole correction and a search for lower electronic states at each minimum and top. Structures, and every value that names no other method, are from r²SCAN+rVV10 on Γ alone, at its own lattice constant. The values of HSE06+rVV10, rev-vdW-DF2, RPBE are single points at those structures, and not their own minima or saddles. HSE06's rVV10 has our DFT code's own fitted damping. RPBE has no dispersion. Each value under energies includes the change that r²SCAN+rVV10 gave on a Γ-centred 3×3 k-mesh. The periodic cell is neutral, with one guest, and the sheet free-standing, with no substrate, metal film or field. Energies are static, with no zero-point or thermal terms, and with collinear spin and no spin–orbit coupling.", "search": "The learned potential PET-MAD-S 1.6 proposed the structures: it dropped the atom on up to ten spots of each face (or of one, where they're alike) and put it at 16 random places in the sheet, all within 3.8 Å of the defect's middle, and relaxed 1 way through, of which 1 had its minima relaxed in DFT. The minima and tops given here were then relaxed in r²SCAN+rVV10, with every atom free and the cell fixed, the tops by a climbing elastic band. The atom was also dropped into the widest channel, and straight over the potential's best landing, in r²SCAN+rVV10 itself. The path is the lowest over all those hops, which may be joined through copies by symmetry. Hops that looked far lower than the highest weren't climbed. No path was tried on which the atom stays behind in place of one of the sheet's, so a lower route may exist.", "lab_check": "The barriers are unchecked, as we found no measured one for a metal's passage through a known opening. Against related measurements, mostly on supported sheets or bulk crystals, r²SCAN+rVV10 missed two of our marks. Taking a top under the free atom's energy plus 0.3 eV as passable, it gave 4 of 5 reported outcomes (3 of them inferred with DFT's help), but not the only one that was blocked, Au at bilayer silica. For K on graphene it gave a binding 46% (0.46 eV) stronger, and a height just over 7% lower, than those on graphite, against marks of 25% and 7%. It met our marks on 6 bond lengths in graphene's holes (1.2% off on average; 4 are EXAFS fits of N-doped carbon powders) and on adatoms' sites and magnetism (5 of 6 right, but not Co's site).", "known_errors": "The search can miss a lower path or minimum. A second one, with other random starts and twice the effort, moved 5 of 58 random cases' barriers by over 0.1 eV: one down by 0.4 eV (53%), and four up by 8 to 14%. Another learned potential led DFT to a barrier over 0.1 eV lower in 2 of 27 (by 4 to 5%), and to such a deeper minimum in 1 of 28 (by 7% of its binding). Cells about twice as large moved 10 barriers by 0.05 eV on average (1.5% of their mean, but 45% of the smallest), and their binding energies by up to 7%, though the cases that depend most on the k-mesh weren't among them. In 4 cases VASP, on the same structures, differed by up to 0.02 eV in the barrier (at most 8%) and up to 0.13 eV in the binding energy (29% of that one).", "definitions": "A minimum counts if the guest has pulled none of the sheet's atoms from its place and lies within 4.6 Å of the defect's axis, or else only where no other was found. A landing is the lowest such one that an atom dropped from that side relaxed into, which can lie within the sheet, or at which the proposed paths stopped at over 2.1 Å from the middle on that side, if the way from there has the same top. A barrier is the path's top over that landing, so it leaves out the energy to get away again afterwards. The binding energy is the free atom's and the empty sheet's, less that of the deepest minimum that counts, which needn't lie on the path. A height is over the sheet's middle plane, as that lies about the atom. The solid metal is antiferromagnetic bcc Cr.", "empty_sheet": {"cell": "Mo26S48", "unstrained_lattice_constant_A": 3.172, "faces_are_alike": true, "widest_straight_channel_radius_to_the_nuclei_A": 3.09, "cell_moment_muB": {"r²SCAN+rVV10": 6.0, "HSE06+rVV10": 6.0, "rev-vdW-DF2": 6.0, "RPBE": 6.0}, "highest_filled_and_lowest_empty_level_from_the_upper_vacuum_eV": {"r²SCAN+rVV10": [-5.71, -5.42], "HSE06+rVV10": [-6.04, -5.33]}, "about": "This is the lowest form that was found from starts near the plain cut. One whose atoms have hopped to other sites could be lower.", "largest_move_as_the_opening_relaxed_A": 0.31}, "free_atom_moment_muB": {"r²SCAN+rVV10": 6.0, "HSE06+rVV10": 6.0, "rev-vdW-DF2": 6.0, "RPBE": 6.0}, "outcome": "From above the atom relaxes as far as it does from below, so no barrier was found on the way in. What holds it back is the depth of its minimum. In r²SCAN+rVV10 the opening holds the atom 3.8 eV more tightly than the perfect sheet does, so getting away costs more than passing.", "energies": {"barrier_from_above_eV": {"r²SCAN+rVV10": 0.0}, "binding_energy_eV": {"r²SCAN+rVV10": 5.13, "HSE06+rVV10": 4.83, "rev-vdW-DF2": 5.21, "RPBE": 4.69}, "deepest_minimum_over_the_solid_metal_eV": {"r²SCAN+rVV10": -1.38}, "deepest_minimum_over_an_adatom_on_the_perfect_sheet_eV": {"r²SCAN+rVV10": -3.76, "HSE06+rVV10": -3.61, "rev-vdW-DF2": -3.83, "RPBE": -3.85}}, "agreement": {"binding_energy": "The 4 functionals span 0.52 eV (10% of r²SCAN+rVV10's value), and agree on the sign."}, "landing_from_above": {"height_A": -0.0, "nearest_neighbours_A": {"Mo": [3.01, 3.01, 3.01, 3.01, 3.01, 3.01]}, "guest_hirshfeld_moment_muB": 3.98, "guest_bader_charge_e": 0.55, "largest_move_of_a_sheet_atom_A": 0.14, "cell_moment_muB": {"r²SCAN+rVV10": 0.0, "HSE06+rVV10": 0.0, "rev-vdW-DF2": 0.0, "RPBE": 0.0}, "highest_filled_and_lowest_empty_level_from_the_upper_vacuum_eV": {"r²SCAN+rVV10": [-5.83, -5.53], "HSE06+rVV10": [-6.07, -5.37]}}, "structures": {"about": "Cartesian positions in Å, from r²SCAN+rVV10, of the guest and of 24 of the sheet's atoms about its way.", "cell": [[14.276, 8.242, 0.0], [-14.276, 8.242, 0.0], [0.0, 0.0, 17.0]], "empty": ["Mo 3.09 -0.19 0.00", "S 4.68 -0.92 1.57", "S 4.68 -0.92 -1.57", "S -2.93 1.67 1.52", "S -2.93 1.67 -1.52", "Mo -1.41 2.75 0.00", "S -1.55 4.52 1.56", "S -1.55 4.52 -1.56", "Mo 1.41 2.75 0.00", "S 2.93 1.67 1.52", "S 2.93 1.67 -1.52", "S 1.55 4.52 1.56", "S 1.55 4.52 -1.56", "Mo -1.73 -2.60 0.00", "S 0.00 -3.36 1.51", "S 0.00 -3.36 -1.51", "Mo 1.73 -2.60 0.00", "S 3.16 -3.60 1.57", "S 3.16 -3.60 -1.57", "S -3.16 -3.60 1.57", "S -3.16 -3.60 -1.57", "S -4.68 -0.92 1.57", "S -4.68 -0.92 -1.56", "Mo -3.09 -0.19 0.00"], "landing_from_above": ["Cr 0.00 0.00 0.00", "Mo 3.01 -0.11 0.00", "S 4.64 -0.89 1.55", "S 4.64 -0.89 -1.55", "S -2.94 1.70 1.55", "S -2.94 1.70 -1.55", "Mo -1.41 2.66 0.00", "S -1.55 4.47 1.55", "S -1.55 4.47 -1.55", "Mo 1.41 2.66 0.00", "S 2.94 1.70 1.55", "S 2.94 1.70 -1.55", "S 1.55 4.47 1.55", "S 1.55 4.47 -1.55", "Mo -1.60 -2.55 0.00", "S 0.00 -3.40 1.55", "S 0.00 -3.40 -1.55", "Mo 1.60 -2.55 0.00", "S 3.09 -3.57 1.55", "S 3.09 -3.58 -1.55", "S -3.09 -3.57 1.55", "S -3.09 -3.58 -1.55", "S -4.64 -0.89 1.55", "S -4.64 -0.89 -1.55", "Mo -3.01 -0.11 0.00"]}, "run_times": ["relaxation with r²SCAN+rVV10 in our DFT code (3 atoms): 6 s on 8 vCPUs (AMD EPYC).", "starting structures, relaxed by the learned potential PET-MAD-S 1.6 (74 atoms): 49 s on 4 vCPUs (AMD EPYC).", "r²SCAN+rVV10 relaxations in our DFT code, with searches for lower electronic states, 26 runs (74 to 75 atoms): 299 to 1,547 s each on 16 vCPUs (AMD EPYC, Intel Xeon).", "a search for resting places and paths, by the learned potential PET-MAD-S 1.6 (75 atoms): 407 s on 8 vCPUs (AMD EPYC).", "single points in our DFT code, with searches for lower electronic states, by r²SCAN+rVV10, rev-vdW-DF2, RPBE, 3 runs (1 to 75 atoms): 35 to 2,424 s each on 16 vCPUs (AMD EPYC).", "HSE06+rVV10 single point in our DFT code, started from r²SCAN+rVV10's, with searches for lower electronic states, 3 runs (1 to 75 atoms): 17 to 132 s each on one H200.", "r²SCAN+rVV10 relaxation of the solid metal in our DFT code (2 atoms): 10 s on 8 vCPUs (AMD EPYC)."]}